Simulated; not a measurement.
{"material": "Ta(110) on ZrO₂(111) (baddeleyite structure)", "family": "metal films on oxides and halides", "design": {"metal": "Ta(110)", "substrate": "ZrO2(111)"}, "interface": "Ta(110) on ZrO₂(111) (baddeleyite structure)", "metal_structure": "bcc", "model": "A clean film on a clean face, at 0 K. It is strained to a common cell with at least six of its atoms to a layer, and never to a smaller one or a multiple of that, even where the two lattices match, so it usually meets the face at many different sites. The work of adhesion is the work to part them, or twice the metal's surface energy if that is less. The contact angle follows from it by the Young–Dupré equation.", "method": "r²SCAN+rVV10 with PAW at 450 eV, in the DFT code. The learned potential PET-MAD searched for the face's reconstruction and the film's placing, and DFT relaxed the lowest that it found, with the ceramic's lower half held and the film's outer layers rigid. There is no dipole correction. Each material's crystal and surface energy, and an insulator's band edges, were calculated once beforehand, and aren't among this design's timed runs.", "check_against_measurements": {"summary": "The work of adhesion was compared with published wetting, mostly read at second hand (Harding 1970, Ogino 1973, Li 1992, Gladkikh 2015, and others). Nearly all is of liquid drops, whose works were divided by 0.78, the median ratio of the liquids' measured tensions to the calculated surface energies. On 46 pairs, changes were 0.73 J/m² off, against 0.84 for predicting none, but changes of substrate alone were no better than predicting none, and Fe, Co and Ni on silica came out about 1 J/m² too low. So the least change is supported only for a change of metal. A single contact angle, fitted to all pairs, does better, at 0.60. Pairs that reacted in the laboratory were left out, though some are allowed here, such as Ti on MgO. The angle was not scored, and the height and the barrier are unchecked. Three pairs that were found later, on Y₂O₃ and BaTiO₃, were missed by 0.4 to 0.6 J/m², and leave those figures nearly as they are. Only 16 of the listed crystals were compared, so the rest are unchecked, as are films of Sb, Bi and compounds.", "properties": {"work of adhesion": {"bar": "missed, with an error in a change of 0.73 J/m² where at most 0.45 was allowed, and 73% of signs right where 80% were needed", "least_change_taken_as_resolved": "0.8 J/m²"}}, "failed": {"a work of adhesion's change between two substrates": "an error in a change of 0.68 J/m², against a bar of 0.45 and 0.60 for predicting no change"}}, "work_of_adhesion_J_per_m2": 2.38, "work_to_part_J_per_m2": 2.38, "work_to_part_before_sides_relax_J_per_m2": 3.65, "work_to_part_by_PET_MAD_J_per_m2": 1.95, "given_back_as_sides_relax_J_per_m2": {"film": 0.24, "ceramic": 1.03}, "contact_angle_degrees": 100, "metal_surface_energy_J_per_m2": 2.86, "ceramic_surface_energy_mean_of_both_faces_J_per_m2": 1.57, "first_layer_above_highest_ceramic_atom_angstrom": 1.29, "first_layer_to_nearest_ceramic_atom": {"Ta–O": {"least_angstrom": 1.99, "mean_angstrom": 2.22, "film_atoms": 13, "film_atoms_near_the_least": 11, "near_means_within_angstrom": 0.35}, "Ta–Zr": {"least_angstrom": 2.85, "mean_angstrom": 3.15, "film_atoms": 13, "film_atoms_near_the_least": 11, "near_means_within_angstrom": 0.35}}, "in_the_top_angstrom_of_a_cell_of_the_bare_face": "4 O and 1 Zr", "area_angstrom2": 98.8, "film_principal_strains": [0.0263, -0.0353], "angle_as_laid_between_film_shortest_in_plane_bond_and_face_shortest_repeat_degrees": 20.7, "k_mesh": [4, 2, 1], "electron_barrier_with_HSE06_edges_eV": 1.09, "ceramic_HSE06_gap_on_its_mesh_eV": 5.23, "barrier_range_over_the_middle_atoms_eV": 0.91, "barrier_definition": "The bulk's HSE06 conduction edge, lined up on the electrostatic potential at the slab's middle atoms, less the slab's r²SCAN+rVV10 Fermi level. The range is the span of those atoms' line-ups. That span is between single sites of a thin, relaxed slab, and isn't the mean's error. In 173 test designs the innermost atoms alone moved the mean by at most about 0.25 eV.", "bulk_HSE06_and_r2SCAN_edges_seconds_on_16_CPUs": 103, "crystals": ["ZrO₂ is indexed in P21/c, with a = 5.131 Å, b = 5.232 Å, c = 5.290 Å, β = 99.2°, as DFT relaxed it."], "structure_relaxed_by_PET_MAD": {"cell_angstrom": [[7.328, 0.0, 0.0], [1.041, 13.487, 0.0], [0.0, 0.0, 27.686]], "elements": ["O", "O", "O", "O", "O", "O", "O", "O", "Zr", "Zr", "Zr", "Zr", "Zr", "Zr", "Zr", "Zr", "O", "O", "O", "O", "O", "O", "O", "O", "O", "O", "O", "O", "O", "O", "O", "O", "Zr", "Zr", "Zr", "Zr", "Zr", "Zr", "Zr", "Zr", "O", "O", "O", "O", "O", "O", "O", "O", "O", "O", "O", "O", "O", "O", "O", "O", "Zr", "Zr", "Zr", "Zr", "Zr", "Zr", "Zr", "Zr", "O", "O", "O", "O", "O", "O", "O", "O", "Ta", "Ta", "Ta", "Ta", "Ta", "Ta", "Ta", "Ta", "Ta", "Ta", "Ta", "Ta", "Ta", "Ta", "Ta", "Ta", "Ta", "Ta", "Ta", "Ta", "Ta", "Ta", "Ta", "Ta", "Ta", "Ta", "Ta", "Ta", "Ta", "Ta", "Ta", "Ta", "Ta", "Ta", "Ta", "Ta", "Ta", "Ta", "Ta", "Ta", "Ta", "Ta", "Ta", "Ta", "Ta", "Ta", "Ta", "Ta", "Ta", "Ta", "Ta", "Ta"], "positions_angstrom": [[3.321, 3.567, 5.5], [7.505, 10.31, 5.5], [6.253, 2.902, 5.769], [3.109, 9.646, 5.769], [1.007, 5.459, 5.839], [5.191, 12.203, 5.839], [4.826, 6.27, 6.024], [1.682, 13.013, 6.024], [2.987, 5.273, 6.437], [7.171, 12.016, 6.437], [6.577, 4.881, 6.503], [3.433, 11.625, 6.503], [4.346, 2.312, 6.693], [1.203, 9.055, 6.693], [0.361, 1.599, 6.773], [4.546, 8.342, 6.773], [5.783, 0.697, 7.093], [2.639, 7.441, 7.093], [2.43, 1.574, 7.156], [6.615, 8.318, 7.156], [4.626, 4.116, 7.619], [1.482, 10.86, 7.619], [0.308, 3.471, 7.751], [4.493, 10.214, 7.751], [6.794, 5.826, 8.326], [3.65, 12.57, 8.326], [2.45, 5.175, 8.499], [6.634, 11.918, 8.499], [0.43, 0.945, 8.73], [4.614, 7.689, 8.73], [4.364, 1.859, 8.908], [1.22, 8.602, 8.908], [2.452, 0.882, 9.282], [6.636, 7.625, 9.282], [5.877, 0.402, 9.359], [2.733, 7.146, 9.359], [0.571, 4.445, 9.516], [4.755, 11.188, 9.516], [4.002, 3.953, 9.61], [0.882, 10.692, 9.629], [2.094, 2.976, 9.99], [6.323, 9.724, 9.996], [5.99, 3.966, 10.194], [2.886, 10.771, 10.2], [0.865, 6.403, 10.376], [5.071, 13.191, 10.369], [3.767, 5.72, 10.586], [7.9, 12.445, 10.684], [6.296, 1.385, 11.157], [3.152, 8.18, 11.074], [1.888, 0.746, 11.455], [6.098, 7.493, 11.404], [4.001, 3.06, 11.664], [0.965, 9.88, 11.664], [0.618, 4.154, 11.828], [4.966, 10.986, 11.798], [6.001, 3.172, 12.183], [2.998, 9.921, 12.168], [2.095, 2.738, 12.232], [6.417, 9.453, 12.232], [8.401, 13.48, 12.379], [4.154, 6.768, 12.307], [7.526, 6.202, 12.454], [4.49, 12.973, 12.428], [5.566, 5.228, 12.751], [2.722, 11.982, 12.788], [2.211, 6.313, 12.937], [6.447, 13.646, 13.57], [0.196, 1.947, 13.35], [4.511, 8.702, 13.12], [2.92, 1.446, 13.792], [7.509, 8.119, 13.56], [13.262, 2.049, 15.086], [10.595, 3.106, 15.151], [7.849, 4.143, 15.27], [12.509, 5.118, 14.836], [9.732, 6.101, 14.894], [6.762, 7.265, 15.309], [11.26, 8.435, 15.091], [8.429, 9.429, 15.027], [12.982, 10.555, 15.298], [10.208, 11.586, 14.89], [7.524, 12.474, 15.129], [12.23, 13.579, 15.219], [8.508, 1.09, 15.13], [6.221, 0.557, 17.461], [10.837, 1.59, 17.488], [8.136, 2.596, 17.479], [12.746, 3.644, 17.453], [10.0, 4.68, 17.48], [7.259, 5.689, 17.502], [11.808, 6.748, 17.428], [9.036, 7.807, 17.368], [13.562, 8.852, 17.478], [10.799, 9.906, 17.459], [8.078, 10.9, 17.462], [12.686, 11.964, 17.521], [9.945, 12.984, 17.48], [13.106, 2.091, 19.856], [10.368, 3.128, 19.856], [7.63, 4.166, 19.856], [12.219, 5.203, 19.856], [9.481, 6.241, 19.856], [6.742, 7.278, 19.856], [11.332, 8.316, 19.856], [8.594, 9.353, 19.856], [13.183, 10.39, 19.856], [10.445, 11.428, 19.856], [7.706, 12.465, 19.856], [12.296, 13.503, 19.856], [8.517, 1.054, 19.856], [6.222, 0.535, 22.186], [10.812, 1.572, 22.186], [8.073, 2.61, 22.186], [12.663, 3.647, 22.186], [9.924, 4.685, 22.186], [7.186, 5.722, 22.186], [11.776, 6.76, 22.186], [9.037, 7.797, 22.186], [13.627, 8.834, 22.186], [10.888, 9.872, 22.186], [8.15, 10.909, 22.186], [12.74, 11.947, 22.186], [10.001, 12.984, 22.186]]}, "structure_relaxed_by_DFT": {"cell_angstrom": [[7.328, 0.0, 0.0], [1.041, 13.487, 0.0], [0.0, 0.0, 27.686]], "elements": ["O", "O", "O", "O", "O", "O", "O", "O", "Zr", "Zr", "Zr", "Zr", "Zr", "Zr", "Zr", "Zr", "O", "O", "O", "O", "O", "O", "O", "O", "O", "O", "O", "O", "O", "O", "O", "O", "Zr", "Zr", "Zr", "Zr", "Zr", "Zr", "Zr", "Zr", "O", "O", "O", "O", "O", "O", "O", "O", "O", "O", "O", "O", "O", "O", "O", "O", "Zr", "Zr", "Zr", "Zr", "Zr", "Zr", "Zr", "Zr", "O", "O", "O", "O", "O", "O", "O", "O", "Ta", "Ta", "Ta", "Ta", "Ta", "Ta", "Ta", "Ta", "Ta", "Ta", "Ta", "Ta", "Ta", "Ta", "Ta", "Ta", "Ta", "Ta", "Ta", "Ta", "Ta", "Ta", "Ta", "Ta", "Ta", "Ta", "Ta", "Ta", "Ta", "Ta", "Ta", "Ta", "Ta", "Ta", "Ta", "Ta", "Ta", "Ta", "Ta", "Ta", "Ta", "Ta", "Ta", "Ta", "Ta", "Ta", "Ta", "Ta", "Ta", "Ta", "Ta", "Ta"], "positions_angstrom": [[3.321, 3.567, 5.5], [7.505, 10.31, 5.5], [6.253, 2.902, 5.769], [3.109, 9.646, 5.769], [1.007, 5.459, 5.839], [5.191, 12.203, 5.839], [4.826, 6.27, 6.024], [1.682, 13.013, 6.024], [2.987, 5.273, 6.437], [7.171, 12.016, 6.437], [6.577, 4.881, 6.503], [3.433, 11.625, 6.503], [4.346, 2.312, 6.693], [1.203, 9.055, 6.693], [0.361, 1.599, 6.773], [4.546, 8.342, 6.773], [5.783, 0.697, 7.093], [2.639, 7.441, 7.093], [2.43, 1.574, 7.156], [6.615, 8.318, 7.156], [4.626, 4.116, 7.619], [1.482, 10.86, 7.619], [0.308, 3.471, 7.751], [4.493, 10.214, 7.751], [6.794, 5.826, 8.326], [3.65, 12.57, 8.326], [2.45, 5.175, 8.499], [6.634, 11.918, 8.499], [0.43, 0.945, 8.73], [4.614, 7.689, 8.73], [4.364, 1.859, 8.908], [1.22, 8.602, 8.908], [2.452, 0.882, 9.282], [6.636, 7.625, 9.282], [5.877, 0.402, 9.359], [2.733, 7.146, 9.359], [0.571, 4.445, 9.516], [4.755, 11.188, 9.516], [4.004, 3.966, 9.624], [0.922, 10.695, 9.643], [2.085, 2.982, 9.969], [6.335, 9.719, 9.962], [5.984, 3.983, 10.169], [2.898, 10.763, 10.181], [0.866, 6.414, 10.354], [5.054, 13.203, 10.365], [3.731, 5.722, 10.598], [7.84, 12.413, 10.704], [6.308, 1.389, 11.154], [3.232, 8.206, 11.102], [1.829, 0.741, 11.42], [6.056, 7.462, 11.351], [3.994, 3.007, 11.622], [1.021, 9.815, 11.638], [0.578, 4.114, 11.795], [4.968, 10.976, 11.759], [5.982, 3.164, 12.187], [3.049, 9.928, 12.229], [2.105, 2.722, 12.234], [6.457, 9.436, 12.141], [8.337, 13.477, 12.389], [4.133, 6.805, 12.341], [7.489, 6.167, 12.392], [4.412, 12.966, 12.413], [5.488, 5.204, 12.688], [2.651, 11.958, 12.712], [2.169, 6.177, 12.817], [6.406, 13.537, 13.541], [0.181, 2.032, 13.449], [4.722, 8.845, 13.306], [2.882, 1.333, 13.735], [7.438, 8.038, 13.495], [13.225, 1.896, 15.032], [10.595, 3.013, 15.103], [7.792, 3.927, 15.052], [12.453, 4.986, 14.774], [9.632, 5.947, 14.788], [6.768, 7.049, 15.242], [11.118, 8.223, 15.107], [8.397, 9.313, 14.936], [12.852, 10.321, 15.031], [10.207, 11.482, 14.893], [7.494, 12.286, 15.062], [12.234, 13.438, 15.176], [8.529, 0.911, 15.101], [6.215, 0.39, 17.392], [10.832, 1.457, 17.43], [8.134, 2.479, 17.379], [12.738, 3.505, 17.369], [9.996, 4.544, 17.387], [7.254, 5.516, 17.413], [11.791, 6.59, 17.334], [8.995, 7.646, 17.274], [13.537, 8.706, 17.346], [10.78, 9.745, 17.375], [8.082, 10.753, 17.381], [12.686, 11.794, 17.403], [9.958, 12.835, 17.403], [13.109, 1.946, 19.715], [10.371, 2.984, 19.715], [7.632, 4.021, 19.715], [12.222, 5.059, 19.715], [9.484, 6.096, 19.715], [6.745, 7.134, 19.715], [11.335, 8.171, 19.715], [8.596, 9.208, 19.715], [13.186, 10.246, 19.715], [10.447, 11.283, 19.715], [7.709, 12.321, 19.715], [12.299, 13.358, 19.715], [8.52, 0.909, 19.715], [6.225, 0.39, 22.046], [10.814, 1.428, 22.046], [8.076, 2.465, 22.046], [12.666, 3.502, 22.046], [9.927, 4.54, 22.046], [7.189, 5.577, 22.046], [11.778, 6.615, 22.046], [9.04, 7.652, 22.046], [13.63, 8.69, 22.046], [10.891, 9.727, 22.046], [8.152, 10.765, 22.046], [12.742, 11.802, 22.046], [10.004, 12.84, 22.046]]}, "notes_on_the_results": {"warnings": ["The ceramic's top, from which the height is taken, is at its highest O, and 0.35 Å above the bare face's. Of the atoms in its outer 1 Å, 5 of 8 O have risen by 0.11 to 0.49 Å and 3 of 8 O have sunk by 0.15 to 0.23 Å. The rest have kept their heights within 0.1 Å."]}, "run_times": ["search of a film's placings with PET-MAD (124 atoms): 102 s on 16 vCPUs (AMD EPYC).", "r²SCAN+rVV10 relaxation of a slab, 5 runs (52 to 124 atoms): 34 to 571 s each on 16 vCPUs (AMD EPYC).", "r²SCAN+rVV10 levels of a slab (124 atoms): 85 s on 16 vCPUs (AMD EPYC)."]}